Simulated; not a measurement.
{"formula": "CaGa2", "space_group": "P6_3/mmc", "property": "Seebeck coefficient against doping and temperature", "of": {"carriers": "electrons"}, "method": {"name": "Boltzmann equation at a constant relaxation time, on r²SCAN's bands with spin–orbit coupling", "program": "The DFT code and BoltzTraP2 26.3.1", "known_error": "In our tests on six undoped semimetals at 300 K, it had the wrong sign in four, and missed the measured coefficients by 9 to 177 μV/K. In later tests with the DFT code on ScAs and WSi₂, whose bands overlap by over 1 eV, it had the right signs, and missed their small coefficients by up to 7 μV/K. Our only test on a doped crystal whose bands overlap by over 0.1 eV in r²SCAN was Cu₃SbSe₄, which is really a semiconductor, and there it missed measured coefficients by up to 340 μV/K."}, "notes": ["Each mass is that of one parabolic band with as many electrons and the same conductivity or Seebeck coefficient. Those are of the electrons alone, and count the undoped crystal's own among them.", "The values without an axis are for grains of all orientations side by side.", "While one sign of carrier conducts, the coefficient depends on how the relaxation time changes with energy, and not on its length. The second set of values has scattering in proportion to the density of states, which in doped crystals missed measurements by more, nearly always falling short, and sometimes had the wrong sign. Among undoped semimetals it had the measured sign in CoSi, NbP, NbAs, TaAs and ScAs, but on r²SCAN's bands not in Fe₂VAl.", "Doping only moves the Fermi level in the static crystal's bands, which is crude at 10²¹ per cm³. Phonon drag and polarons are left out, and whether the crystal can be so doped or so heated isn't calculated."], "caution": "Some of these results are doubtful; see the notes after them.", "values": {"net_doping_per_cm3": [1e+18, 1e+19, 1e+20, 1e+21], "seebeck_coefficient_microvolt_per_K": {"300 K": [-12, -13, -14, -23], "600 K": [-26, -27, -30, -43], "900 K": [-36, -37, -41, -59]}, "seebeck_coefficient_with_scattering_by_density_of_states_microvolt_per_K": {"300 K": [3, 3, 6, -12], "600 K": [6, 6, 6, -13], "900 K": [7, 7, 6, -9]}, "seebeck_coefficient_by_axis_microvolt_per_K": {"a": {"300 K": [-18, -19, -20, -24], "600 K": [-37, -38, -40, -45], "900 K": [-51, -51, -54, -62]}, "c": {"300 K": [13, 13, 13, -19], "600 K": [20, 20, 17, -29], "900 K": [23, 22, 17, -39]}}, "conductivity_over_relaxation_time_1e18_per_ohm_m_s": {"300 K": [75, 76, 78, 120], "600 K": [78, 78, 81, 120], "900 K": [83, 83, 86, 120]}, "conductivity_over_relaxation_time_by_axis_1e18_per_ohm_m_s": {"a": {"300 K": [91, 92, 97, 160], "600 K": [94, 95, 100, 160], "900 K": [99, 100, 100, 160]}, "c": {"300 K": [43, 43, 41, 43], "600 K": [45, 45, 44, 46], "900 K": [49, 49, 48, 50]}}, "undoped_seebeck_coefficient_microvolt_per_K": {"300 K": -12, "600 K": -26, "900 K": -36}, "undoped_seebeck_coefficient_with_scattering_by_density_of_states_microvolt_per_K": {"300 K": 3, "600 K": 6, "900 K": 7}, "undoped_seebeck_coefficient_by_axis_microvolt_per_K": {"a": {"300 K": -18, "600 K": -37, "900 K": -51}, "c": {"300 K": 13, "600 K": 20, "900 K": 23}}, "undoped_conductivity_over_relaxation_time_1e18_per_ohm_m_s": {"300 K": 75, "600 K": 78, "900 K": 83}, "undoped_conductivity_over_relaxation_time_by_axis_1e18_per_ohm_m_s": {"a": {"300 K": 91, "600 K": 94, "900 K": 99}, "c": {"300 K": 43, "600 K": 45, "900 K": 49}}, "undoped_carriers_of_each_sign_per_cm3": {"300 K": 3.5e+20, "600 K": 3.8e+20, "900 K": 4.2e+20}, "fermi_level_above_the_conduction_band_bottom_eV": {"300 K": [0.23, 0.23, 0.25, 0.4], "600 K": [0.22, 0.22, 0.24, 0.4], "900 K": [0.21, 0.21, 0.23, 0.39]}, "conductivity_mass_in_electron_masses": {"300 K": [0.26, 0.26, 0.27, 0.3], "600 K": [0.27, 0.27, 0.28, 0.31], "900 K": [0.28, 0.28, 0.29, 0.32]}, "seebeck_mass_in_electron_masses": {"300 K": [0.8, 0.81, 0.84, 1.3], "600 K": [0.91, 0.91, 0.95, 1.2], "900 K": [1.0, 1.0, 1.0, 1.2]}, "highest_power_factor_over_relaxation_time_1e10_W_per_m_K2_s": {"300 K": 6.7, "600 K": 23, "900 K": 43}, "doping_at_that_power_factor_per_cm3": {"300 K": 1e+21, "600 K": 1e+21, "900 K": 1e+21}, "seebeck_coefficient_at_that_power_factor_microvolt_per_K": {"300 K": -24, "600 K": -43, "900 K": -59}, "overlap_of_these_bands_eV": 0.78}, "structure": {"cell": {"a": 4.443, "c": 7.363}, "sites": [["Ca", "2b", 0, 0, 0.25], ["Ga", "4f", "1/3", "2/3", 0.0433]], "relaxed_in": "r²SCAN", "starting_structure": "a calculated one from the Materials Project"}, "ground_state": {"method": "r²SCAN", "program": "dft", "energy_above_hull_meV_per_atom": 0, "magnetic_order": "none"}, "notes_on_the_results": {"notes": ["The undoped crystal's own electrons and holes change the coefficient by 10 μV/K or more up to 10²¹ per cm³ at 300 K, up to 10²¹ at 600 K and up to 10²¹ at 900 K, and the second set's often at heavier doping and lower temperature too. Those values hang on the overlap, and on giving electrons and holes the same relaxation time. r²SCAN can close a real gap. HSE06 gives these bands no gap.", "The bands have an overlap of 0.78 eV, against an overlap of 0.84 eV without spin–orbit coupling. A narrow gap or an overlap can change much with the method, and these results with it.", "Within 0.3 eV of their bottom, the conduction bands have minima at M (3 valleys). Valleys with a barrier of under 15 meV between them count as one.", "BoltzTraP2 interpolated the bands from 700 k-points that symmetry leaves distinct, and misses further points in and around the overlap by about 4 meV.", "If the real crystal has a gap, even HSE06 may leave it too narrow or closed, since the structure was relaxed without one, which can move the bonds that set it.", "The undoped values hang on the overlap, and the coefficient above all on the assumption that electrons and holes have the same relaxation time. At 300, 600 and 900 K the two sets disagree even in its sign, so the bands alone don't settle it.", "The highest power factor is sought among the dopings of 10¹⁷ to 10²¹ per cm³ that give the coefficient the carriers' own sign, and leave the Fermi level within 0.5 eV of the overlap. At 600 and 900 K it is still rising at one of those limits. At 300, 600 and 900 K its coefficient is under 100 μV/K in size, so the carriers' own conduction of heat would leave a poor thermoelectric."]}, "run_times": {"this_property": ["r²SCAN+SOC single point with band energies, 4 runs (6 atoms, 600 k-points): from 9 s (bands at 36 k-points) to 33 s (bands at 243 k-points) on 16 vCPUs (AMD EPYC), summing to 96 s.", "BoltzTraP2, band interpolation and Boltzmann transport (6 atoms, 11 bands, 700 irreducible k-points): 34 s on 4 vCPUs (Intel Xeon).", "BoltzTraP2, band interpolation and search for valleys (6 atoms, 11 bands, 700 irreducible k-points): 29 s on 4 vCPUs (Intel Xeon).", "Together these used 30 vCPU-minutes."]}}